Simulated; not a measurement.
{"formula": "SrHf4Se8", "space_group": "R-3m", "property": "orbital make-up of the electronic states", "method": {"name": "r²SCAN+rVV10, with Löwdin's projections of the states", "program": "our DFT code", "known_error": "In our tests on 61 crystals, our DFT code and VASP agreed within 0.05 eV on a centre and 1 point on a share nine times in ten, but another choice of orbitals often changes a share by 10 to 60% of itself, and typically moves a centre by 0.1 eV, or by 0.3 for an early metal's d and 0.7 for a metal's p."}, "notes": ["Our DFT code projects the states on free atoms' orbitals, made orthogonal by Löwdin's method, and our own script averages over energy, so counts and shares are approximate.", "A shell's centre is the mean energy of the middle 80% of its filled states, over all its element's atoms, and its marks are the means around their 10% and 90% points. Its count includes its share of the bonds, so a formally empty shell has one too.", "Energies are from the Fermi level, and states are counted down to −17 eV. A shell may have gaps between its marks, so its centre is a mean and needn't be a level. Weight in a distant band can pull a mark far out, and the centre too.", "Densities of states are of both spins, and are converged to about 5%, except beside narrow peaks and in dips. Those at the Fermi level are averaged over about 0.1 eV, so beside a steep edge they take in its tail.", "The rest of the states lies in shells that aren't named, such as most elements' outer s, or in no orbital, as between the atoms. Most metals' empty p shells aren't projected on, so their neighbours' counts and shares take in part of that weight.", "The empty d shell of Sr is projected on for the shares, and not for the counts.", "The d shell of Sr is wide enough to take in part of the neighbours' states, so its weight at the Fermi level can be too high.", "These states are calculated without spin–orbit coupling, which would split Hf 5d and Se 4p."], "structure": {"cell": {"a": 7.487, "c": 21.819}, "sites": [["Sr", "3a", 0, 0, 0], ["Hf", "3b", 0, 0, 0.5], ["Hf", "9d", 0.5, 0, 0.5], ["Se", "6c", 0, 0, 0.2388], ["Se", "18h", 0.1635, 0.8365, 0.5729]], "relaxed_in": "r²SCAN+rVV10", "starting_structure": "a calculated one from the Alexandria database"}, "values": {"filled_shells": {"Hf 5d": {"electrons_per_atom": 2.8, "centre_eV": null, "lower_mark_eV": null, "upper_mark_eV": -0.8}, "Se 4p": {"electrons_per_atom": 4.6, "centre_eV": -4.01, "lower_mark_eV": -5.6, "upper_mark_eV": -2.5}}, "states_at_the_fermi_level_per_eV_per_atom": 0.32, "mean_states_per_eV_per_atom_in_ranges_from_the_fermi_level": {"−1.5 to 0 eV": 0.11, "−0.3 to 0 eV": 0.33, "0 to 0.3 eV": 0.35, "0 to 1.5 eV": 0.49}, "shares_at_the_fermi_level_percent": {"Hf 5d": 74, "Se 4p": 17, "Sr 4d": 4, "the rest": 6}, "states_at_the_fermi_level_per_eV_per_atom_of_its_element": {"Sr 4d": 0.15, "Hf 5d": 0.76, "Se 4p": 0.085}}, "ground_state": {"method": "r²SCAN+rVV10", "program": "our DFT code", "energy_above_hull_meV_per_atom": 8, "magnetic_order": "none"}, "notes_on_the_results": {"notes": ["Part of Hf 5d lies far down, among the s bands, which pull its lower mark down to −11.2 eV, and can pull its centre too, which comes out at −4.37 eV, so neither is given as a value.", "Within 1.5 eV of the Fermi level the density of states, per eV and atom and averaged over about 0.1 eV, is highest (0.70) at +0.70 eV. Unaveraged, it is under 0.002, as in a gap or a very light band, from about −1.38 to −0.68 eV."]}, "run_times": {"this_property": ["Our DFT code, r²SCAN+rVV10 single point with density of states, 2 runs (13 atoms, 6×6×6 k-mesh, 11×11×11 k-mesh for the density of states): 41 to 46 s each on 16 vCPUs (AMD EPYC).", "Of these, the runs added for the analysis of the shells (methods run: r²SCAN+rVV10) used 11 vCPU-minutes.", "Of these, the runs added for the analysis of the Fermi level (methods run: r²SCAN+rVV10) used 12 vCPU-minutes.", "A calculation may also rest on runs that weren't added for it."]}}